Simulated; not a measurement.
{"formula": "VOF3", "space_group": "P2_1/c", "property": "point defect", "of": {"defect": "O on F's site", "site": ["F", "4e", 0.1537, 0.6365, 0.0458]}, "method": {"name": "r²SCAN+rVV10 supercell at one k-point, searched from several starting structures in PBEsol, relaxed in VASP, given its energies by single points in our DFT code, corrected for its size, and set against HSE06's band edges", "program": "VASP 6.6.1 for the supercells' structures, with our DFT code for their energies, our DFT code for the band edges and the permittivity, and pydefect 0.10.1 for the correction", "known_error": "This sort of defect wasn't checked systematically, but donors' levels deeper than 0.1 eV were 0.4 eV from measured ones on average, and anion vacancies' 0.6 eV; formation energies were 0.5 eV off for Schottky and Frenkel pairs, nearly all in halides, and a like calculation of neutral oxygen vacancies was 0.8 eV off. All those tests but the oxygen vacancies' had VASP's energies for the supercells, and not our DFT code's. The cells weren't relaxed again in our DFT code, which would usually change the energies only slightly. A capture's relaxation and emission peak are more sensitive to that."}, "notes": ["Charges from +3 to −1 were calculated, in a supercell of 80 atoms whose images lie 10.7 Å apart. There, at one mean-value k-point, away from Γ, VASP relaxed 18 defect structures with PBEsol, and then, with r²SCAN+rVV10, the best at each charge that the defect held. A relaxation stops, often at its first step in the second functional, once it is predicted to gain under 4 meV more in the first or 8 meV in the second, and that gain is counted. One that runs out of steps may have up to 50 meV left. The size correction (after Kumagai and Oba) uses a static permittivity of 3.7 to 6.4 by axis. Of three sites it is on the one that is lowest at a charge of −1, by 0.27 and 0.58 eV in PBEsol. Its other charges were started only there, and on another site its levels may differ.", "The remaining notes are on the crystal's structure and ground state.", "In our tests on thirteen oxides of pentavalent V, the gap in r²SCAN was from 13% narrower than the measured one to 30% wider, and more often wider."], "caution": "Some of these results are doubtful; see the notes after them.", "structure": {"cell": {"a": 5.483, "b": 4.991, "c": 9.255, "beta": 91.19}, "sites": [["V", "4e", 0.1746, 0.0836, 0.3758], ["O", "4e", 0.3029, 0.1664, 0.9406], ["F", "4e", 0.0478, 0.2066, 0.2102], ["F", "4e", 0.1537, 0.6365, 0.0458], ["F", "4e", 0.4105, 0.6105, 0.8146]], "relaxed_in": "r²SCAN+rVV10", "starting_structure": "a measured one from the Crystallography Open Database"}, "values": {"host_band_gap_eV": 5.4, "stable_charges": null, "transition_levels": [{"charges": "+2/+1", "above_valence_band_eV": 1.37, "below_conduction_band_eV": 4.03}, {"charges": "+1/0", "above_valence_band_eV": 2.21, "below_conduction_band_eV": 3.19}, {"charges": "0/-1", "above_valence_band_eV": 3.15, "below_conduction_band_eV": 2.24}], "formation_energy_with_fermi_level_at_valence_band_top_eV": {"+3": null, "+2": null, "+1": -0.17, "0": 2.04, "-1": 5.2}, "formation_energy_with_fermi_level_in_mid_gap_eV": 2.04, "growth_for_these_energies": {"chemical_potentials_from_elements_at_0_K_eV": {"O": -1.05, "F": -2.26}, "in_equilibrium_with": ["solid VF₄", "solid VOF₂ from our own calculations"]}, "unpaired_electrons": {"+2": null, "+1": 0, "0": 1, "-1": 0}, "capture_of_a_carrier": {"charge_before": -1, "captures": "hole", "zero_phonon_line_eV": 3.15, "relaxation_energy_eV": 1.0, "mean_phonon_energy_meV": 59, "huang_rhys_factor": 17.0, "classical_barrier_to_nonradiative_capture_eV": 1.16, "emission_peak_if_radiative_eV": 2.15, "emission_width_at_300_K_eV": 0.63}}, "ground_state": {"method": "r²SCAN+rVV10", "program": "our DFT code", "energy_above_hull_meV_per_atom": 0, "magnetic_order": "none"}, "notes_on_the_results": {"notes": ["Aligned by the mean electrostatic potential, HSE06's valence-band top lies 0.89 eV below r²SCAN+rVV10's, and its conduction-band bottom 0.77 eV above r²SCAN+rVV10's, whose gap is 3.74 eV with the supercell's settings. Unless it is said below, a deep level stays put while those edges move, so its depth changes by that edge's shift.", "The formation energies and levels are from single points in our DFT code with r²SCAN+rVV10, at the same k-point, on the structures that VASP relaxed: the perfect cell's and the defect's at charges of +3, +2, +1, 0 and −1. The elements' energies are our DFT code's too, as the chemical potentials are. The structures, the spins, the orbitals that decide which states count and the relaxation that follows a capture are VASP's. So are r²SCAN's own gap and band edges above, and the energy by which the perfect crystal traps a carrier, which therefore compares only roughly with the energies here.", "At a charge of −1, it has 2 V at 1.80 Å and 1 F at 2.35 Å, where F had 2 V at 1.92 to 1.97 Å and 1 F at 2.31 Å. At a charge of 0, with one unpaired electron and 52% of the atoms' spin on one O, it has 2 V at 1.89 to 1.96 Å and 1 F at 2.37 Å, where F had 2 V at 1.92 to 1.97 Å and 1 F at 2.31 Å. At a charge of +1, it has 1 O at 1.41 Å, 1 V at 1.91 Å and 1 F at 2.39 Å, where F had 2 V at 1.92 to 1.97 Å and 1 F at 2.31 Å (of which 1 V is now 2.19 Å away), and one O atom has moved 1.2 Å towards the defect's site. At a charge of +2, with one unpaired electron and 96% of the atoms' spin on two O and one V, it has 1 O at 1.22 Å, where F had 2 V at 1.92 to 1.97 Å and 1 F at 2.31 Å (of which 2 V are now 2.71 to 3.56 Å away and 1 F is now 2.94 Å away), and lies 1.4 Å off the site, and one F atom has moved 0.7 Å towards the defect's site.", "At a charge of +3 it or the atoms near it can rearrange, but the best such structure that was found didn't come out stable: it has 2 O at 1.33 to 1.49 Å, where F had 2 V at 1.92 to 1.97 Å and 1 F at 2.31 Å (of which 2 V are now 2.45 to 3.42 Å away and 1 F is now 2.89 Å away), and lies 1.2 Å off the site, and one O atom has moved 1.2 Å towards the defect's site.", "By these energies the crystal can't form from F₂ and O₂ at 1000 K and 1 bar (−1.09 eV for F and −1.10 eV for O), so the growth that needs the least of those gases is taken, whether or not it is the best.", "At a charge of −1 the defect can capture a hole from the valence-band top, which frees 3.15 eV. The atoms then move, by 2.8 amu^½ Å in mass-weighted distance, and give 1.00 eV to phonons, so the emission peaks at 2.15 eV. Of that relaxation, 0.32 eV is the correction for the cell's size, mostly for the ions' polarisation beyond it. The motion and its forces are only those within the cell. By the forces that set off that motion, the phonons' mean energy is 59 meV, and so the Huang–Rhys factor is 17. That makes the band 0.57 eV wide at half its height in the cold, and 0.63 eV at 300 K. The two states' parabolas cross 1.2 eV up, which is the classical barrier to capture without light. Any error in HSE06's gap passes into these energies. Stiff modes rule the phonons' mean energy, so the Huang–Rhys factor is a lower bound. The hole is taken from its band's edge, though by this method it first traps itself in this crystal, by 1.00 eV, which would lower the zero-phonon line by as much. In our tests in GaN, this method's emission peaks were 0.15 to 0.9 eV too low.", "At a charge of −1 at least one starting structure didn't settle, or rearranged the whole cell, and is left out.", "Where this defect's charge is +3 or +2, an atom has left its site, or a carrier lies some way off, so the defect has no clear centre. The size correction's point charge is then put at whichever of several places, among the defect's parts, makes the correction largest. One point charge describes so extended a defect only roughly, so those energies and their levels are less sure.", "With the Fermi level near enough to the valence-band top, or less than 0.20 eV below the conduction-band bottom, its energy may be below zero, and if so it would form until it had pushed the Fermi level back.", "The size correction reaches 3.2 eV, so the energy at a charge of +3 is less sure. Only the nearest neighbours are listed, so longer bonds may be left out. In such a compound of V, HSE06's gap may be too wide as well as too narrow, and the levels' depths err with it. The edges' error also passes into the formation energies of charged states, and of those with a shallow or localised carrier.", "At one or more charges, the potentials at the distant atoms, on which the correction for the supercell's size is aligned, disagree among themselves. So that correction is unusually uncertain there, and the values that it's likeliest to spoil aren't given.", "With two or more holes, this defect may have a lower structure than the search found, since the atoms around it can then bond or move in more ways than were tried. So the values that this is likeliest to change aren't given, and the others are for the structures that were found."]}, "run_times": {"this_property": ["Our DFT code, r²SCAN single point (20 atoms, 36 k-points): 10 s on 4 vCPUs (AMD EPYC).", "Our DFT code, r²SCAN single point (20 atoms, 150 k-points): 8 s on 16 vCPUs (AMD EPYC).", "Our DFT code, r²SCAN single point with band energies, 2 runs (20 atoms, 36 k-points): 7 s (bands at 46 k-points) and 9 s (bands at 93 k-points) on 16 vCPUs (AMD EPYC).", "Our DFT code, r²SCAN single point with band energies (20 atoms, 72 k-points, bands at 4 k-points): 16 s on 4 vCPUs (AMD EPYC).", "Our DFT code, HSE06 single point with band energies (20 atoms, 24 k-points, bands at 5 k-points): 71 s on 16 vCPUs (AMD EPYC).", "Our DFT code, r²SCAN DFPT Γ-point phonons, permittivity and Born charges with their ground state (20 atoms, 36 k-points, further k-points of its own for the field's response): 46 s on 16 vCPUs (AMD EPYC).", "pydefect, finite-size charge corrections, 19 runs: 2 to 3 s each on 4 vCPUs (AMD EPYC), summing to 47 s.", "Our DFT code, r²SCAN+rVV10 single point, 6 runs (80 atoms, 1 k-point): from 20 s to 2.8 min (spin-polarised, charged cell) on 4 vCPUs (Intel Xeon), summing to 7.4 min.", "Our DFT code, r²SCAN+rVV10 single point with band energies (20 atoms, 72 k-points, bands at 4 k-points): 13 s on 4 vCPUs (Intel Xeon).", "Its runs, timed or not, include those on the perfect crystal, and any on an element, but not those behind its hull of competing phases."]}}